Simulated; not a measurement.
{"property": "core-level binding energies and their shifts (XPS)", "surface": "bare Ni(111)", "species": "EtSH (ethanethiol), after a reaction on the surface. It is split into C2H5S (bonded to the surface's Ni) and H (bonded to the surface's Ni). Within the adsorbate 1 S–H bond opened.", "structure_from": "r²SCAN+rVV10 in our DFT code relaxed it, after a search with a learned potential. That search was for the whole adsorbate and met this product on the way, so other products may lie lower, and the barrier to it wasn't calculated. In that functional it lies at -2.55 eV from the clean slab and the free adsorbate.", "series": ["Core levels of the products of the adsorption of ethyl compounds, EtX, on bare Ni(111), changing the head group X", "Core levels of the products of the adsorption of EtSH on the close-packed faces of bare metals, changing the metal"], "slab": "The slab was cut from the bulk crystal, with 4 atomic layers. The lowest 2 are held at the bulk's places. Here its cell has 64 Ni, 2 C, S and 6 H in all, on 0.83 nm², which makes 1.20 of the added species per nm².", "definition": "A binding energy is the energy that takes one electron out of that atom's core shell, with the other electrons relaxed and the nuclei held, as in the main line of an X-ray photoelectron spectrum (XPS). It counts from the Fermi level. For a shift from a gas, the clean face's work function is added. A shift is this line less the other, so that a positive one is a higher binding energy. Its initial-state part is the change in the depth of the shell's Kohn–Sham level without a hole, and its final-state part is the rest, which is negative where the hole is better screened. Satellites, multiplets and vibrations are left out.", "method": "Plane-wave PAW DFT in VASP 6.6.1, in r²SCAN, RPBE and PBEsol, all on that one structure, with a cutoff of 450 eV, real-space projectors, Gaussian smearing of 0.15 eV, a shifted 3×3 mesh, and the Coulomb kernel cut off across the vacuum. The PAW files are Ni, C, S_GW and H. Each energy is the difference of two self-consistent total energies, with and without the hole (ΔSCF). The hole is spherical and has no spin, and the rest of the core is frozen. The runs are spin-polarised, with a free moment. The electron goes to the Fermi level. Our own classical correction, for a charge and its mirror image with the calculated dipole, takes out the repulsion of the hole's periodic images. Charges are Bader's, from critic2, and count the hole's own. They're only a rough guide to a shift, since a hole makes its atom's basin swell, and the border between two atoms of one element moves easily. So a species' gain of Bader electrons overstates what the hole draws from the slab, most of all where its atom is bonded to the surface. A bond here is a distance within about 0.4 Å of the sum of two covalent radii.", "scale": "The calculation gives only differences, so each functional is made to match one measured line of each element, which no shift depends on: S 2p3/2 at 170.2 eV in H2S gas (as given by Jolly, 1980); C 1s at 290.84 eV in CH4 gas (as given by Wang and Chong, 2025); Ni 2p3/2 at 852.8 eV from the Fermi level in NiAl (as given by Hsu et al., 1988).", "known_errors": "Our lab check was on faces of metals, clean and with atoms or small molecules. r²SCAN missed 19 measured shifts of the substrate's own top atoms by 0.07 eV on average, or 20% of their mean size (RPBE by 0.06 eV and PBEsol by 0.06 eV), and by 0.1 at most, and had the right sign in 15 of the 15 of 0.2 eV or more. It missed 34 binding energies by 0.20 eV on average, or 0.05% (RPBE by 0.26 eV and PBEsol by 0.27 eV), and by 0.7 at most. In a change of those from one species or surface to another it missed by 0.29 eV, or 23% of the changes' mean size. That met our own marks. It had no case like this one, with such a species on this sort of substrate, so these values' errors may be larger. The scale of Ni is set in a metallic crystal, and carries over to other materials less well. On such scales r²SCAN's binding energies of gases were off from measurements by -0.1 to +0.1 eV for Sn, -1.2 to -0.3 eV for Ti, -1.1 to -0.3 eV for Cr, +0.3 to +0.4 eV for Fe and +0.2 to +0.9 eV for Co (at most 0.3%), and no other element was tested. A distance between such a line and another element's has that error too, and shifts between like compounds should be surer. On the molecules by which we chose the PAW files, r²SCAN's shifts differed on average from those of all-electron PySCF, whose whole core relaxes, by 0.29 eV for S (6%; 6 molecules; 0.05 eV in the final-state part alone), 0.05 eV for C (1%; 10 molecules; 0.03 eV in the final-state part alone) and 0.08 eV for Ni (8%; 3 molecules; 0.23 eV in the final-state part alone). In tests on Al, Cu or Ru, a line moved by 0.02 eV on average and 0.07 at most with the holes twice as far apart, at the same coverage (6 holes, in PBEsol); by 0.01 eV on average and 0.02 at most with a finer k-mesh (6 holes, in PBEsol); by 0.04 eV on average and 0.14 at most with a cutoff of 600 eV and exact projectors (6 holes, in r²SCAN). At the top of a tall species the holes' distance moved one by 0.11 eV. No thicker slab of a metal was tested. No shift of a surface species from a free molecule was checked against measurements, and such a one also has the error of the face's vacuum level. The lines are for this coverage, and include the field of the species in the other cells. In three PBEsol tests outside metals, a quarter of the coverage moved a line by 0.14 to 0.37 eV, or 14 to 27% of the species' change to the vacuum level. A line also depends on its structure: bonds 0.02 Å shorter moved one molecule's Hf 4f by 0.22 eV.", "substrate": {"about": "Its own lines are of a hole in a supercell of 27 atoms of the bulk crystal, at the slab's calculated lattice. The scales' crystals have lattices of their own, so even a pure metal's line can differ a little from the one that sets its scale.", "binding_energy_eV": {"Ni 2p3/2": {"r²SCAN": 852.14, "RPBE": 852.08, "PBEsol": 852.1}}, "clean_face's_work_function_eV": {"r²SCAN": 4.94, "RPBE": 4.91, "PBEsol": 5.32}, "work_function_with_the_species_in_r²SCAN_eV": 3.95}, "lines": [{"line": "S 2p3/2", "atom": "S1", "which_is": "S in C2H5S, bonded to C, and to 3 Ni of the surface", "atoms_like_it_with_itself": 1, "bond_lengths_ang": {"C": [1.85], "surface Ni": [2.12, 2.14, 2.16]}, "height_over_the_clean_face's_outermost_heavy_atom_ang": 1.6, "binding_energy_eV": {"r²SCAN": 162.3, "RPBE": 162.36, "PBEsol": 162.43}, "shifts": [{"from": "free EtSH's S bonded to H and C", "eV": {"r²SCAN": -1.93, "RPBE": -1.89, "PBEsol": -1.47}, "initial-state_part_in_r²SCAN_eV": 1.89, "final-state_part_in_r²SCAN_eV": -3.82}], "in_r²SCAN": {"bader_charge_without_and_with_the_hole_e": [-0.37, -0.37], "species'_gain_of_bader_electrons_with_the_hole": 0.86, "correction_for_the_hole's_images_already_included_eV": -0.01}}, {"line": "C 1s", "atom": "C2", "which_is": "C in C2H5S, bonded to 2 H, C and S", "atoms_like_it_with_itself": 1, "bond_lengths_ang": {"H": [1.09, 1.09], "C": [1.51], "S": [1.85]}, "height_over_the_clean_face's_outermost_heavy_atom_ang": 3.3, "binding_energy_eV": {"r²SCAN": 284.92, "RPBE": 284.86, "PBEsol": 284.88}, "shifts": [{"from": "free EtSH's C bonded to 2 H, C and S", "eV": {"r²SCAN": -1.69, "RPBE": -1.7, "PBEsol": -1.38}, "initial-state_part_in_r²SCAN_eV": 1.19, "final-state_part_in_r²SCAN_eV": -2.88}], "in_r²SCAN": {"bader_charge_without_and_with_the_hole_e": [-0.07, -1.05], "species'_gain_of_bader_electrons_with_the_hole": 0.69, "correction_for_the_hole's_images_already_included_eV": -0.09}}, {"line": "C 1s", "atom": "C3", "which_is": "C in C2H5S, bonded to 3 H and C", "atoms_like_it_with_itself": 1, "bond_lengths_ang": {"H": [1.09, 1.09, 1.09], "C": [1.51]}, "height_over_the_clean_face's_outermost_heavy_atom_ang": 3.4, "doubt": "With a hole in every cell the work function is under 2 eV, so the species probably draws too many electrons. In one such test, putting the holes twice as far apart cut those by 30%, and the line by 0.11 eV.", "binding_energy_eV": {"r²SCAN": 284.88, "RPBE": 284.85, "PBEsol": 284.75}, "shifts": [{"from": "free EtSH's C bonded to 3 H and C", "eV": {"r²SCAN": -1.09, "RPBE": -1.1, "PBEsol": -0.84}, "initial-state_part_in_r²SCAN_eV": 0.98, "final-state_part_in_r²SCAN_eV": -2.07}], "in_r²SCAN": {"bader_charge_without_and_with_the_hole_e": [0.01, -1.13], "species'_gain_of_bader_electrons_with_the_hole": 0.48, "correction_for_the_hole's_images_already_included_eV": -0.16}}, {"line": "Ni 2p3/2", "atom": "Ni4", "which_is": "surface Ni bonded to H and 9 Ni, and to S of the species", "atoms_like_it_with_itself": 1, "bond_lengths_ang": {"H": [1.67], "Ni": "2.43 to 2.57", "species S": [2.14]}, "height_over_the_clean_face's_outermost_heavy_atom_ang": 0.1, "doubt": "The atom has a moment, so its measured line is split by the hole's spin, and this is only about the mean of those parts.", "binding_energy_eV": {"r²SCAN": 852.39, "RPBE": 852.33, "PBEsol": 852.35}, "shifts": [{"from": "the substrate's own line", "eV": {"r²SCAN": 0.25, "RPBE": 0.26, "PBEsol": 0.25}, "initial-state_part_in_r²SCAN_eV": -0.2, "final-state_part_in_r²SCAN_eV": 0.45}], "in_r²SCAN": {"bader_charge_without_and_with_the_hole_e": [0.13, 0.29], "moment_without_and_with_the_hole_muB": [0.45, -0.01], "correction_for_the_hole's_images_already_included_eV": 0.0}}, {"line": "Ni 2p3/2", "atom": "Ni5", "which_is": "surface Ni bonded to H and 9 Ni", "atoms_like_it_with_itself": 2, "bond_lengths_ang": {"H": [1.7], "Ni": "2.40 to 2.48"}, "height_over_the_clean_face's_outermost_heavy_atom_ang": 0.0, "doubt": "The atom has a moment, so its measured line is split by the hole's spin, and this is only about the mean of those parts.", "binding_energy_eV": {"r²SCAN": 851.95, "RPBE": 851.89, "PBEsol": 851.9}, "shifts": [{"from": "the substrate's own line", "eV": {"r²SCAN": -0.19, "RPBE": -0.18, "PBEsol": -0.2}, "initial-state_part_in_r²SCAN_eV": -0.39, "final-state_part_in_r²SCAN_eV": 0.2}], "in_r²SCAN": {"bader_charge_without_and_with_the_hole_e": [0.01, 0.18], "moment_without_and_with_the_hole_muB": [0.61, -0.03], "correction_for_the_hole's_images_already_included_eV": 0.0}}, {"line": "Ni 2p3/2", "atom": "Ni6", "which_is": "surface Ni bonded to 9 Ni, and to S of the species", "atoms_like_it_with_itself": 2, "bond_lengths_ang": {"Ni": "2.40 to 2.61", "species S": [2.16]}, "height_over_the_clean_face's_outermost_heavy_atom_ang": 0.1, "doubt": "The atom has a moment, so its measured line is split by the hole's spin, and this is only about the mean of those parts.", "binding_energy_eV": {"r²SCAN": 852.1, "RPBE": 852.03, "PBEsol": 852.05}, "shifts": [{"from": "the substrate's own line", "eV": {"r²SCAN": -0.04, "RPBE": -0.05, "PBEsol": -0.05}, "initial-state_part_in_r²SCAN_eV": -0.27, "final-state_part_in_r²SCAN_eV": 0.23}], "in_r²SCAN": {"bader_charge_without_and_with_the_hole_e": [0.07, 0.22], "moment_without_and_with_the_hole_muB": [0.64, -0.03], "range_of_the_like_atoms'_initial-state_shifts_from_this_one_eV": [0.0, 0.06], "correction_for_the_hole's_images_already_included_eV": 0.0}}], "agreement_of_the_functionals": {"shifts_whose_sign_they_agree_on": 5, "shifts_whose_sign_they_disagree_on": 0, "other_shifts_within_0.1_eV_of_zero_in_one_or_more": 1, "their_mean_span": "0.18 eV, or 21% of the shifts' mean size"}, "clean_face's_top_atoms'_binding_energies_in_r²SCAN_eV": ["Ni bonded to 9 Ni, 0.0 Å deep: 851.83", "Ni bonded to 12 Ni, 2.0 Å deep: 852.06"], "structure": {"about": "In Å, with z along the outward normal. The atoms with lines are numbered, and the rest of the species and the slab's nearest atoms follow.", "cell_ang": [[9.801, 0.0, 0.0], [-4.901, 8.488, 0.0], [0.0, 0.0, 21.0]], "atoms": ["S1 0.00 0.00 0.00", "C2 -0.61 -0.08 1.74", "C3 -1.84 -0.95 1.84", "Ni4 -1.32 0.81 -1.48", "Ni5 6.06 0.79 -1.59", "Ni6 1.25 0.84 -1.54", "H -2.18 -0.99 2.88", "H -2.66 -0.55 1.23", "H -1.63 -1.97 1.51", "H -0.80 0.96 2.02", "H 0.23 -0.46 2.32", "H -2.56 1.53 -0.62", "Ni -0.05 -1.43 -1.56", "Ni 3.65 0.79 -1.61", "Ni 2.42 2.93 -1.60", "Ni 2.39 1.48 -3.57", "Ni -2.51 2.92 -1.59", "Ni 4.86 -1.34 -1.60", "Ni 7.31 1.49 -3.57", "Ni 4.86 1.49 -3.60", "Ni 6.08 -0.62 -3.59", "Ni 4.84 2.91 -1.61", "Ni -0.03 2.95 -1.61", "Ni 7.27 -1.37 -1.61", "Ni 2.44 -1.36 -1.60", "Ni -0.05 1.48 -3.57", "Ni 1.17 -0.62 -3.58", "Ni -1.27 -0.62 -3.57", "Ni 1.17 3.61 -3.59", "Ni 3.62 -0.63 -3.59", "Ni -3.72 3.61 -3.60", "Ni 3.62 5.00 -1.61", "Ni -1.28 3.61 -3.59"]}, "run_times": ["the ground state of a slab in VASP, in PBEsol and then RPBE and then r²SCAN (73 atoms): 4,351 s on 16 vCPUs (Intel Xeon).", "a core hole of a slab in VASP, in PBEsol and then RPBE and then r²SCAN, 6 runs (73 atoms): 4,783 to 13,321 s each on 16 vCPUs (AMD EPYC, Intel Xeon)."]}